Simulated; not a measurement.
{"formula": "Sr4Al5Ge6", "space_group": "Cmc2_1", "property": "plasma frequency and Fermi velocity", "method": {"name": "r²SCAN", "program": "The DFT code and BoltzTraP2 26.3.1", "known_error": "In our tests on 28 metals, its plasma frequencies missed the measured ones by 13% in the median and were mostly too high, most of all in the magnets Fe and FeSn, at 1.7 and 2.6 times the measured."}, "notes": ["BoltzTraP2 interpolated the bands from 2702 irreducible k-points. The sums over the Fermi surface are at 300 K, without spin–orbit coupling. The plasma frequency is Drude's, unscreened. All electrons are taken to have one mean free path λ, which isn't calculated. Correlations that make electrons heavier are left out."], "structure": {"cell": {"a": 4.453, "b": 19.733, "c": 16.253}, "sites": [["Sr", "4a", 0, 0.0073, 0], ["Sr", "4a", 0, 0.0233, 0.2623], ["Sr", "4a", 0, 0.1744, 0.8111], ["Sr", "4a", 0, 0.1769, 0.4449], ["Al", "4a", 0, 0.144, 0.1282], ["Al", "4a", 0, 0.2923, 0.1292], ["Al", "4a", 0, 0.3528, 0.7624], ["Al", "4a", 0, 0.3565, 0.4894], ["Al", "4a", 0, 0.4252, 0.184], ["Ge", "4a", 0, 0.1234, 0.6246], ["Ge", "4a", 0, 0.2139, 0.9993], ["Ge", "4a", 0, 0.2161, 0.2571], ["Ge", "4a", 0, 0.4298, 0.6279], ["Ge", "4a", 0, 0.4323, 0.8905], ["Ge", "4a", 0, 0.4395, 0.357]], "relaxed_in": "r²SCAN", "starting_structure": "a calculated one from the Alexandria database"}, "values": {"plasma_frequency_eV": 2.4, "rms_fermi_velocity_1e5_m_per_s": 4.64, "resistivity_times_mean_free_path_1e-16_ohm_m2": 44.5, "lowest_plasma_frequency_eV": 1.45, "highest_plasma_frequency_eV": 3.6, "resistivity_times_mean_free_path_along_best_axis_1e-16_ohm_m2": 23.4, "resistivity_times_mean_free_path_along_worst_axis_1e-16_ohm_m2": 82.2}, "ground_state": {"method": "r²SCAN", "program": "dft", "energy_above_hull_meV_per_atom": 79, "magnetic_order": "none"}, "notes_on_the_results": {"notes": ["The plasma frequency is 3.60 eV along a, 1.50 along c and 1.45 along b, with a root mean square of 2.40. On their own k-mesh, these sums have 0.24 states per eV and atom at the Fermi level.", "The resistivity times λ is 23.4 × 10⁻¹⁶ Ω m² along a, 79.8 along b and 82.2 along c, with a harmonic mean of 44.5."]}, "run_times": {"this_property": ["r²SCAN single point with band energies, 13 runs (30 atoms, 80 k-points): from 51 s (bands at 34 k-points) to 9.4 min (bands at 1,045 k-points) on 16 vCPUs (Intel Xeon), summing to 76 min.", "BoltzTraP2, band interpolation and Boltzmann transport, 6 runs (30 atoms, 8 bands): from 2 s (34 irreducible k-points) to 60 s (2,702 irreducible k-points) on 4 vCPUs (AMD EPYC), summing to 77 s.", "Together these used 20 vCPU-hours."]}}